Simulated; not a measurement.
{"formula": "Y4Co3Zn", "space_group": "Pmm2", "property": "relaxed structure and formation energy", "method": {"name": "r²SCAN", "program": "dft", "known_error": "On magnetic metals in our tests, it missed measured formation enthalpies by 0.08 eV per atom and volumes by 2% on average. Its competing phases and elements may have used any of our builds. Put on one zero, their energies agreed within 0.13 meV per atom in nine of ten, but about one magnetic run in fifty ended in another state."}, "notes": ["A learned potential took the relaxation's first steps, and DFT finished it. No distortion of lower symmetry was looked for, except any that an order of spins or orbitals brings, so the crystal may be unstable against one.", "The hull is built from a list of measured and predicted phases of these elements, in the same method. Most of those were relaxed by a learned potential and then loosely by DFT, which in a few left the potential's cell as it was.", "In our tests the cohesive energies of 22 transition metals missed by 0.4 eV per atom on average, and a compound carries its elements' errors in proportion.", "The states at the Fermi level are averaged over about 0.1 eV.", "A label such as Y1 counts that element's sites, in the structure's order.", "The formation energy is relative to hcp Y (ferromagnetic in r²SCAN, unlike the real metal; the moments lower that metal by about 40 meV per Y atom), ferromagnetic fcc Co (lower in r²SCAN than its usual form) and hcp Zn.", "Our list of phases has no other structure of this formula, so none was compared.", "r²SCAN puts the magnetic metals Cr, Fe and Co too low in energy beside many of their compounds, so one that has been made can seem unstable, most of all where that element is among its competing phases. In our tests, the formation energies of CoSb, Co₂P, Zr₂Co, HfCo₂, FeGe, FeSi and Cr₃Si lay about 0.1 to 0.2 eV per atom above measured ones, but those of Pt's alloys with Cr or Fe (CrPt₃, FePt, FePt₃ and Fe₃Pt) lay about as far below.", "r²SCAN can give a metal moments that are too large, or that the real one lacks, and can choose the wrong order."], "structure": {"cell": {"a": 3.958, "b": 3.994, "c": 10.954}, "sites": [["Y", "1a", 0, 0, 0], ["Y", "1b", 0, 0.5, 0.5108], ["Y", "1c", 0.5, 0, 0.2975], ["Y", "1d", 0.5, 0.5, 0.7836], ["Co", "1a", 0, 0, 0.6981], ["Co", "1b", 0, 0.5, 0.2173], ["Co", "1c", 0.5, 0, 0.5977], ["Zn", "1d", 0.5, 0.5, 0.0807]], "relaxed_in": "r²SCAN", "before_relaxation": {"source": "a calculated one from the Alexandria database", "space_group": "Pmm2", "cell": {"a": 4.028, "b": 4.033, "c": 10.442}, "sites": [["Y", "1a", 0, 0, 0], ["Y", "1b", 0, 0.5, 0.4989], ["Y", "1c", 0.5, 0, 0.2919], ["Y", "1d", 0.5, 0.5, 0.7771], ["Co", "1a", 0, 0, 0.6924], ["Co", "1b", 0, 0.5, 0.2132], ["Co", "1c", 0.5, 0, 0.5888], ["Zn", "1d", 0.5, 0.5, 0.0775]]}}, "values": {"formation_energy_eV_per_atom": -0.119, "energy_above_hull_meV_per_atom": 66, "cohesive_energy_eV_per_atom": 4.14, "band_gap_eV": 0.0, "states_at_fermi_level_per_eV_per_atom": 0.56, "unenhanced_sommerfeld_coefficient_mJ_per_K2_per_mol_of_atoms": 1.33, "density_g_per_cm3": 5.73, "volume_Å3_per_atom": 21.65, "magnetic_order": "antiferromagnetic", "kind_of_order_is_decided_in_this_method": true, "net_moment_μB_per_formula_unit": 0.0, "dimensions_of_bonding": 3, "is_polar": true, "nearest_neighbours_Å": {"Co–Co": 2.26, "Co–Zn": 2.48, "Y–Co": 2.85, "Y–Zn": 2.95}, "neighbours": {"Y1": "4 Zn at 2.95 Å, 3 Co (2 at 3.11 and 1 at 3.31 Å) and 4 Y at 3.68 Å", "Y2": "7 Co (2 at 2.86, 4 at 2.97 and 1 at 3.22 Å) and 6 Y (2 at 3.58 and 4 at 3.66 Å)", "Y3": "5 Co (4 at 2.95 and 1 at 3.29 Å), 2 Zn at 3.10 Å and 4 Y at 3.66 Å", "Y4": "6 Co (2 at 2.85 and 4 at 2.96 Å), 1 Zn at 3.25 Å and 6 Y (2 at 3.58 and 4 at 3.68 Å)", "Co1 and Co3": "2 Co at 2.26 Å (122° apart) and 7 Y at 2.85 to 3.31 Å", "Co2": "2 Zn at 2.48 Å (106° apart) and 7 Y (4 at 2.95, 2 at 3.11 and 1 at 3.22 Å)", "Zn": "2 Co at 2.48 Å (106° apart) and 7 Y (4 at 2.95, 2 at 3.10 and 1 at 3.25 Å)"}, "shortest_distances_of_other_pairs_Å": {"Zn–Zn": 3.96}, "lowest_mixture_of_other_formulas": [{"formula": "YCo", "space_group": "R-3m", "share_of_atoms": 0.667, "formation_energy_eV_per_atom": -0.116, "structure_is_from": "the Materials Project"}, {"formula": "Y4CoZn3", "space_group": "P4/mmm", "share_of_atoms": 0.333, "formation_energy_eV_per_atom": -0.322, "structure_is_from": "Alexandria"}], "energy_above_that_mixture_meV_per_atom": 66}, "run_times": {"relaxation_and_ground_state": ["The learned potential PET-OMat, first guess at the structure, which DFT may not use (8 atoms): 11 s on 4 vCPUs (Intel Xeon).", "r²SCAN single point, 9 runs (8 atoms): from 21 s (60 k-points, spin-polarised) to 1.8 min (270 k-points, spin-polarised, light settings) on 4 vCPUs (AMD EPYC), summing to 9.4 min.", "r²SCAN single point, 14 runs (spin-polarised): from 21 s (16 atoms, 120 k-points, light settings) to 48 s (16 atoms, 280 k-points) on 16 vCPUs (AMD EPYC), summing to 7.2 min.", "r²SCAN relaxation, 4 runs (spin-polarised): from 20 s (8 atoms, 240 k-points, 2 steps) to 66 s (16 atoms, 120 k-points, 7 steps) on 16 vCPUs (AMD EPYC), summing to 3.1 min.", "r²SCAN single point with band energies (16 atoms, 280 k-points, bands at 134 k-points, spin-polarised): 93 s on 16 vCPUs (AMD EPYC).", "Together these used 3.8 vCPU-hours."]}}